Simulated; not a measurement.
{"material": "amorphous SiO₂/largely crystalline HfO₂ with an oxide layer of 50% Bi and 50% La", "family": "dipole layers between amorphous silica and largely crystalline hafnia", "design": {"dopant": "La", "codopant": "Bi", "share": 50}, "added_cations_1e14_per_cm2": {"Bi": 3.63, "La": 3.63}, "method": "Learned potentials made this structure. NEP89 quenched the two films, and PET-MAD relaxed them, and then, with every mass set to 25 u, melted the middle of the stack at 5000 K, held it at 3200 K for 4.5 ps, cooled it to 1400 K in 9 ps and then to 100 K, and relaxed it. r²SCAN at 500 eV (PAW, Γ point, dipole correction) then relaxed it for up to 12 steps, towards 0.12 eV/Å. Atoms tagged 0 stayed where the potentials put them, and those tagged 2 moved as one body. The undoped stacks' and crystalline oxides' values were calculated beforehand in the DFT code, with the same PAW files. A threshold shift is the vacuum step of a blank, which is the same stack with a layer of HfO₂, less this stack's.", "check_against_measurements": "This method missed its check: for six elements, differences between mean shifts were 0.32 V off, where 0.25 was allowed and predicting no change gives 0.44. That supports a large change's direction, and not its size. The other quantities are unchecked. No measured shift was compared for Bi.", "limits": "There is no silicon channel, gate metal or fixed charge, and the layer was put at the interface by hand. The potentials have no explicit long-range electrostatics. PET-MAD's energies favour large dipoles more than r²SCAN's do, so it probably exaggerates differences between layers. The slab's free faces can set its gap. The melt's height is fixed by an assumed volume for each oxide, which the added thickness mostly repeats.", "note": "This is one small glass. Its step scatters from glass to glass by 0.6 to 1.2 V, depending on the layer, so only the mean of many is a prediction. A state's shares are as the DFT code divides it among the atoms, and another division would give other shares.", "zero_of_the_shifts": "The blank only adds HfO₂ to HfO₂, which should shift nothing, yet its vacuum step lies 0.26 ± 0.05 V from that of the stack with no layer, for an unknown cause. So the zero of these shifts is unsure by about that much, and those from the blank were mostly more negative than the measured ones.", "threshold_shift_of_all_cells_V": {"mean": -0.727, "standard_error": 0.077, "cells": 128, "mean_from_the_stack_with_no_layer": -0.463}, "r2SCAN": {"vacuum_step_hafnia_less_silica_eV": -0.957, "slab_gap_eV": 3.921, "highest_filled_state_shares": {"Si": 0.0, "O": 0.94, "Hf": 0.05, "Bi": 0.0, "La": 0.01}, "lowest_empty_state_shares": {"Si": 0.03, "O": 0.48, "Hf": 0.02, "Bi": 0.45, "La": 0.01}, "threshold_shift_V": 0.336, "largest_force_left_eV_per_angstrom": 0.102, "dopants": {"Bi": {"effective_coordination_number": 4.03, "oxygen_bond_angstrom": 2.235, "share_of_its_oxygens_on_Si": 0.62, "share_of_its_oxygens_on_Hf": 0.5}, "La": {"effective_coordination_number": 6.3, "oxygen_bond_angstrom": 2.477, "share_of_its_oxygens_on_Si": 0.29, "share_of_its_oxygens_on_Hf": 0.75}}, "Si_O_Si_bridges": 41, "oxygens_on_one_Si": 14, "O_O_bonds": 0}, "structure_from_the_learned_potentials": {"cell_angstrom": [10.5, 10.5, 30.0], "elements": "Si O O Si Si O O O O Si O O O Si O Si O Si O O O O Si O Si Si Si Si O O Si O O O Si Si Si Si O O O O Si O O O Si O O O O O O O O Si O O O O O O O O O Si O Si O Si O Si O O O Hf O O Hf O Hf Hf Hf O O Hf Hf O Hf O O O Hf O Hf O O O O O Hf Hf O O Hf O Hf O O O O O O Hf Hf O O Hf O O O O O Hf O Hf O O O Hf O Hf O O O Hf Hf O O Hf O O O O O Bi La O O O O O O La Bi O O Bi O La O Bi O La", "tags": "01111010111010101101110001110011001101001000010100111111110111100010000121221121212121122221121111212221221111211112212212112222221221121211212111111111111111111111", "positions_angstrom": [[6.169, 8.598, 8.706], [9.309, 10.266, 12.834], [9.972, 3.142, 10.035], [8.82, 10.077, 11.314], [9.587, 5.308, 13.666], [3.147, 6.063, 6.946], [0.844, 2.656, 12.327], [7.966, 6.501, 6.203], [5.469, 8.266, 10.15], [7.32, 6.177, 11.996], [10.228, 6.703, 14.21], [3.481, 0.656, 8.366], [9.995, 4.183, 14.766], [1.668, 5.991, 7.637], [6.485, 7.484, 12.462], [1.436, 3.488, 6.337], [4.76, 9.272, 12.615], [4.755, 9.177, 14.26], [7.749, 8.847, 8.897], [2.913, 2.731, 14.263], [5.008, 1.166, 10.399], [1.894, 7.099, 11.804], [9.06, 3.06, 6.683], [9.16, 4.525, 7.327], [2.323, 1.757, 8.554], [0.312, 3.773, 11.28], [4.737, 4.958, 11.636], [2.244, 6.113, 10.614], [2.502, 4.258, 5.324], [5.231, 5.897, 5.546], [8.74, 7.772, 9.677], [7.986, 5.656, 13.397], [0.892, 1.212, 9.075], [1.892, 6.64, 9.116], [5.946, 8.774, 11.621], [1.965, 1.884, 13.244], [6.396, 6.218, 6.69], [4.251, 6.232, 14.56], [6.425, 4.864, 7.628], [9.197, 1.808, 7.716], [6.327, 5.056, 11.394], [5.918, 7.503, 7.546], [6.14, 3.351, 7.05], [2.119, 2.193, 7.001], [5.834, 2.175, 8.12], [2.94, 2.674, 9.749], [3.899, 4.96, 5.974], [4.468, 5.539, 13.123], [10.445, 3.09, 5.743], [4.702, 3.563, 6.301], [8.415, 7.907, 16.425], [4.896, 10.158, 17.285], [1.512, 4.678, 10.755], [1.175, 0.895, 14.244], [3.85, 5.736, 10.571], [3.809, 2.083, 11.002], [4.434, 3.374, 11.742], [9.012, 0.78, 10.224], [7.493, 2.953, 6.168], [2.716, 6.677, 14.754], [8.202, 6.691, 10.77], [9.603, 8.79, 10.608], [2.963, 1.242, 12.087], [9.209, 6.753, 8.534], [0.376, 6.528, 6.716], [5.028, 0.92, 8.785], [7.187, 9.795, 11.455], [9.854, 1.72, 9.199], [5.696, 10.062, 8.285], [9.309, 6.097, 7.086], [1.32, 4.409, 7.697], [2.129, 10.171, 19.608], [7.327, 10.179, 22.858], [2.067, 3.307, 17.258], [2.073, 2.444, 24.624], [5.577, 3.815, 23.148], [7.379, 3.561, 18.951], [4.819, 5.156, 15.657], [3.829, 6.399, 24.251], [3.645, 6.132, 18.529], [2.077, 3.814, 23.151], [6.372, 0.826, 16.443], [9.076, 9.065, 23.151], [5.547, 8.777, 21.065], [5.58, 5.253, 24.674], [7.293, 2.264, 20.478], [0.22, 7.497, 20.579], [7.325, 7.653, 22.667], [0.329, 6.4, 24.251], [0.324, 7.652, 22.666], [9.077, 7.695, 24.624], [3.978, 8.58, 19.086], [5.47, 10.014, 19.255], [5.579, 0.004, 24.674], [2.255, 4.674, 18.877], [7.01, 0.904, 18.333], [9.256, 5.176, 17.27], [10.342, 7.909, 18.635], [2.074, 7.694, 24.626], [4.758, 2.091, 16.22], [2.076, 9.064, 23.152], [7.329, 6.4, 24.25], [3.822, 7.652, 22.668], [0.903, 8.345, 15.943], [0.327, 1.151, 24.249], [0.327, 10.178, 22.86], [0.166, 2.401, 20.563], [5.544, 6.274, 20.478], [2.094, 3.326, 20.869], [10.267, 1.971, 16.522], [0.323, 2.402, 22.664], [9.177, 6.245, 20.719], [3.469, 0.57, 19.79], [10.167, 7.08, 16.826], [8.838, 4.875, 19.265], [9.077, 0.003, 24.674], [3.82, 2.402, 22.665], [0.23, 3.901, 16.704], [0.329, 4.929, 22.861], [2.078, 0.002, 24.675], [5.699, 1.061, 20.594], [5.574, 2.445, 24.62], [3.972, 3.554, 19.004], [3.856, 7.238, 20.495], [2.08, 5.252, 24.676], [3.827, 1.151, 24.249], [9.074, 2.445, 24.62], [3.827, 4.928, 22.861], [5.575, 7.694, 24.622], [9.077, 3.816, 23.148], [8.984, 1.218, 20.243], [7.328, 1.151, 24.247], [3.826, 10.178, 22.861], [7.172, 8.92, 19.083], [9.01, 3.613, 21.043], [5.576, 9.066, 23.15], [4.043, 2.386, 20.594], [7.322, 2.404, 22.664], [5.636, 3.536, 21.097], [7.271, 7.503, 20.497], [9.078, 5.254, 24.674], [9.133, 8.817, 20.988], [7.328, 4.931, 22.858], [7.169, 2.355, 15.261], [0.177, 3.794, 19.005], [9.277, 1.659, 14.608], [2.491, 1.18, 16.317], [3.355, 9.588, 14.905], [1.894, 9.864, 18.031], [0.895, 0.691, 19.899], [9.902, 4.764, 12.176], [7.466, 6.277, 18.856], [8.403, 0.035, 15.846], [5.652, 5.032, 18.208], [1.41, 8.099, 13.707], [1.954, 8.966, 20.785], [1.264, 5.761, 17.317], [5.176, 3.231, 14.537], [1.902, 6.235, 20.393], [9.109, 10.113, 18.565], [6.071, 9.996, 14.767], [8.059, 8.819, 14.603], [5.086, 7.63, 14.794], [3.019, 8.041, 17.003]]}, "structure_after_r2SCAN": {"cell_angstrom": [10.5, 10.5, 30.0], "elements": "Si O O Si Si O O O O Si O O O Si O Si O Si O O O O Si O Si Si Si Si O O Si O O O Si Si Si Si O O O O Si O O O Si O O O O O O O O Si O O O O O O O O O Si O Si O Si O Si O O O Hf O O Hf O Hf Hf Hf O O Hf Hf O Hf O O O Hf O Hf O O O O O Hf Hf O O Hf O Hf O O O O O O Hf Hf O O Hf O O O O O Hf O Hf O O O Hf O Hf O O O Hf Hf O O Hf O O O O O Bi La O O O O O O La Bi O O Bi O La O Bi O La", "tags": "01111010111010101101110001110011001101001000010100111111110111100010000121221121212121122221121111212221221111211112212212112222221221121211212111111111111111111111", "positions_angstrom": [[6.169, 8.598, 8.706], [9.345, 10.226, 12.799], [9.956, 3.157, 10.001], [8.842, 10.061, 11.283], [9.521, 5.359, 13.569], [3.147, 6.063, 6.946], [0.789, 2.724, 12.302], [7.966, 6.501, 6.203], [5.454, 8.259, 10.124], [7.264, 6.212, 11.956], [10.134, 6.751, 14.139], [3.481, 0.656, 8.366], [9.919, 4.196, 14.626], [1.668, 5.991, 7.637], [6.42, 7.508, 12.432], [1.436, 3.488, 6.337], [4.717, 9.37, 12.484], [4.632, 9.345, 14.126], [7.749, 8.847, 8.897], [2.934, 2.85, 14.168], [4.993, 1.182, 10.396], [1.909, 7.113, 11.776], [9.06, 3.06, 6.683], [9.16, 4.525, 7.327], [2.323, 1.757, 8.554], [0.282, 3.826, 11.235], [4.711, 5.002, 11.563], [2.244, 6.12, 10.602], [2.502, 4.258, 5.324], [5.231, 5.897, 5.546], [8.748, 7.784, 9.663], [7.912, 5.653, 13.34], [0.892, 1.212, 9.075], [1.892, 6.64, 9.116], [5.927, 8.803, 11.576], [1.934, 1.99, 13.214], [6.396, 6.218, 6.69], [4.154, 6.401, 14.427], [6.425, 4.864, 7.628], [9.197, 1.808, 7.716], [6.296, 5.095, 11.317], [5.918, 7.503, 7.546], [6.14, 3.351, 7.05], [2.119, 2.193, 7.001], [5.834, 2.175, 8.12], [2.951, 2.704, 9.708], [3.899, 4.96, 5.974], [4.405, 5.65, 13.018], [10.445, 3.09, 5.743], [4.702, 3.563, 6.301], [8.252, 8.027, 16.263], [4.68, 10.455, 17.098], [1.524, 4.679, 10.73], [1.133, 1.069, 14.266], [3.842, 5.745, 10.471], [3.793, 2.117, 10.981], [4.42, 3.418, 11.698], [9.01, 0.781, 10.215], [7.493, 2.953, 6.168], [2.618, 6.828, 14.612], [8.182, 6.75, 10.771], [9.644, 8.798, 10.558], [2.907, 1.306, 12.054], [9.209, 6.753, 8.534], [0.376, 6.528, 6.716], [5.028, 0.92, 8.785], [7.205, 9.785, 11.426], [9.854, 1.72, 9.199], [5.696, 10.062, 8.285], [9.309, 6.097, 7.086], [1.32, 4.409, 7.697], [1.928, 10.383, 19.387], [7.126, 10.405, 22.628], [1.893, 3.461, 17.091], [1.872, 2.67, 24.393], [5.376, 4.041, 22.918], [7.205, 3.752, 18.713], [4.734, 5.353, 15.534], [3.628, 6.625, 24.021], [3.456, 6.343, 18.359], [1.876, 4.04, 22.92], [6.258, 1.035, 16.322], [8.875, 9.291, 22.921], [5.355, 8.999, 20.841], [5.378, 5.48, 24.444], [7.092, 2.456, 20.243], [0.028, 7.695, 20.359], [7.124, 7.879, 22.436], [0.128, 6.626, 24.021], [0.123, 7.878, 22.436], [8.875, 7.921, 24.394], [3.797, 8.802, 18.879], [5.288, 10.231, 19.081], [5.377, 0.23, 24.443], [2.066, 4.884, 18.707], [6.84, 1.123, 18.219], [9.081, 5.336, 17.056], [10.18, 8.082, 18.411], [1.873, 7.92, 24.396], [4.76, 2.443, 16.204], [1.875, 9.29, 22.922], [7.127, 6.626, 24.02], [3.62, 7.878, 22.437], [0.739, 8.501, 15.739], [0.126, 1.377, 24.018], [0.126, 10.404, 22.63], [-0.04, 2.603, 20.359], [5.359, 6.5, 20.285], [1.896, 3.545, 20.66], [9.994, 2.086, 16.502], [0.122, 2.628, 22.434], [8.999, 6.449, 20.507], [3.262, 0.797, 19.544], [10.011, 7.205, 16.609], [8.642, 5.079, 19.049], [8.876, 0.229, 24.444], [3.619, 2.628, 22.435], [0.049, 3.992, 16.593], [0.127, 5.155, 22.631], [1.876, 0.229, 24.445], [5.486, 1.264, 20.421], [5.373, 2.671, 24.389], [3.763, 3.754, 18.803], [3.67, 7.454, 20.285], [1.878, 5.478, 24.446], [3.626, 1.377, 24.019], [8.873, 2.671, 24.39], [3.626, 5.154, 22.63], [5.373, 7.921, 24.392], [8.876, 4.042, 22.918], [8.797, 1.422, 20.069], [7.126, 1.378, 24.017], [3.625, 10.404, 22.631], [6.972, 9.117, 18.849], [8.801, 3.826, 20.814], [5.375, 9.292, 22.92], [3.844, 2.593, 20.389], [7.121, 2.63, 22.434], [5.441, 3.748, 20.851], [7.093, 7.712, 20.268], [8.877, 5.48, 24.444], [8.944, 9.03, 20.747], [7.127, 5.157, 22.628], [7.125, 2.521, 15.142], [-0.01, 3.991, 18.816], [9.192, 1.769, 14.54], [2.553, 1.368, 16.266], [3.202, 9.723, 14.711], [1.7, 10.052, 17.82], [0.694, 0.904, 19.666], [9.869, 4.862, 12.071], [7.275, 6.468, 18.651], [8.231, 0.16, 15.766], [5.454, 5.198, 18.025], [1.273, 8.247, 13.574], [1.766, 9.196, 20.565], [1.088, 5.914, 17.15], [5.169, 3.436, 14.426], [1.707, 6.452, 20.206], [8.987, 10.31, 18.376], [5.896, 10.226, 14.644], [7.888, 8.977, 14.488], [4.981, 7.807, 14.67], [2.834, 8.207, 16.824]]}, "run_times": ["melt and quench of 2 cells with the learned potential PET-MAD, 64 runs (164 atoms): 2,328 to 7,603 s each on 4 vCPUs (AMD EPYC, Intel Xeon).", "r²SCAN relaxation, 128 runs (164 atoms): 131 to 1,027 s each on 16 vCPUs (AMD EPYC, Intel Xeon).", "HSE06 single point, 4 runs (164 atoms): 417 to 1,067 s each on 16 vCPUs (AMD EPYC, Intel Xeon)."]}